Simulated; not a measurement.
{"formula": "BaCu2Sb2", "space_group": "I4/mmm", "property": "plasma frequency and Fermi velocity", "method": {"name": "r²SCAN", "program": "The DFT code and BoltzTraP2 26.3.1", "known_error": "In our tests on 28 metals, its plasma frequencies missed the measured ones by 13% in the median and were mostly too high, most of all in the magnets Fe and FeSn, at 1.7 and 2.6 times the measured."}, "notes": ["BoltzTraP2 interpolated the bands from 1003 irreducible k-points. The sums over the Fermi surface are at 300 K, without spin–orbit coupling. The plasma frequency is Drude's, unscreened. All electrons are taken to have one mean free path λ, which isn't calculated. Correlations that make electrons heavier are left out."], "caution": "The crystal's structure or ground state is in some doubt; see the notes after the results.", "values": {"plasma_frequency_eV": 3.7, "rms_fermi_velocity_1e5_m_per_s": 7.34, "resistivity_times_mean_free_path_1e-16_ohm_m2": 29.4, "lowest_plasma_frequency_eV": 1.61, "highest_plasma_frequency_eV": 4.39, "resistivity_times_mean_free_path_along_best_axis_1e-16_ohm_m2": 21.6, "resistivity_times_mean_free_path_along_worst_axis_1e-16_ohm_m2": 106}, "structure": {"cell": {"a": 4.67, "c": 32.666}, "sites": [["Ba", "2a", 0, 0, 0], ["Ba", "4e", 0, 0, 0.3349], ["Cu", "4e", 0, 0, 0.2074], ["Cu", "8g", 0, 0.5, 0.0843], ["Sb", "4d", 0, 0.5, 0.25], ["Sb", "4e", 0, 0, 0.1259], ["Sb", "4e", 0, 0, 0.4549]], "relaxed_in": "r²SCAN", "starting_structure": "a calculated one from the Materials Cloud three-dimensional crystals database, as copied in the data set Massive Atomic Diversity"}, "ground_state": {"method": "r²SCAN", "program": "dft", "energy_above_hull_meV_per_atom": 9, "magnetic_order": "none"}, "notes_on_the_results": {"notes": ["The plasma frequency is 4.39 eV in the ab plane and 1.61 along c, with a root mean square of 3.70. On their own k-mesh, these sums have 0.23 states per eV and atom at the Fermi level.", "The resistivity times λ is 21.6 × 10⁻¹⁶ Ω m² in the ab plane and 106 along c, with a harmonic mean of 29.4.", "The remaining notes are on the crystal's structure and ground state.", "The crystal lies 9 meV per atom above another structure of this formula, one built by analogy with a form of BaNi₂As₂, in space group C2/m.", "Another structure of this formula, one from the Materials Project in space group P4/nmm, lies 6 meV per atom below the crystal."]}, "run_times": {"this_property": ["r²SCAN single point with band energies, 10 runs (15 atoms, 144 k-points): from 21 s (bands at 30 k-points) to 63 s (bands at 502 k-points) on 16 vCPUs (AMD EPYC), summing to 6.8 min.", "BoltzTraP2, band interpolation and Boltzmann transport, 5 runs (15 atoms, 8 bands): from 5 s (30 irreducible k-points) to 15 s (1,003 irreducible k-points) on 4 vCPUs (Intel Xeon), summing to 39 s.", "Together these used 1.9 vCPU-hours."]}}